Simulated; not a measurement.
{"formula": "Sr2ZnO2Cl2", "space_group": "I4/mmm", "property": "orbital make-up of the electronic states", "method": {"name": "r²SCAN, with Löwdin's projections of the states", "program": "our DFT code", "known_error": "In our tests on 61 crystals, our DFT code and VASP agreed within 0.05 eV on a centre and 1 point on a share nine times in ten, but another choice of orbitals often changes a share by 10 to 60% of itself, and typically moves a centre by 0.1 eV, or by 0.3 for an early metal's d and 0.7 for a metal's p."}, "notes": ["Our DFT code projects the states on free atoms' orbitals, made orthogonal by Löwdin's method, and our own script averages over energy, so counts and shares are approximate.", "A shell's centre is the mean energy of the middle 80% of its filled states, over all its element's atoms, and its marks are the means around their 10% and 90% points. Its count includes its share of the bonds, so a formally empty shell has one too.", "What a shell has below the lowest energy that is counted, as in the 2s bands of N, O and F, is left out, so its count can be short.", "In our tests against measurement (in arXiv:1505.05245 and arXiv:2007.11150), r²SCAN put the d states of Zn and Cd 1.6 to 3.2 eV too high.", "Energies are from the valence-band top, and states are counted down to −12 eV, or −17 for Zn 3d. A shell may have gaps between its marks, so its centre is a mean and needn't be a level. Weight in a distant band can pull a mark far out, and the centre too.", "The shares of the highest filled and the lowest empty state are means over any states that are degenerate with them. Those within 0.3 eV can differ, since a flatter band nearby can outweigh that state.", "The empty d shell of Sr is projected on for the shares, and not for the counts.", "The d shell of Sr is wide enough to take in part of the neighbours' states, so its weight in the filled states can be too high.", "The remaining notes are on the crystal's structure and ground state.", "The gap of an oxide of Zn, Cd, In or tetravalent Sn in r²SCAN is often half the real one."], "caution": "Some of these results are doubtful; see the notes after them.", "structure": {"cell": {"a": 4.062, "c": 15.306}, "sites": [["Sr", "4e", 0, 0, 0.3932], ["Zn", "2a", 0, 0, 0], ["O", "4c", 0, 0.5, 0], ["Cl", "4e", 0, 0, 0.1812]], "relaxed_in": "r²SCAN", "starting_structure": "a calculated one, made by putting other elements into a structure from the Materials Project or the Crystallography Open Database and relaxing it with the learned potential PET-OMat"}, "values": {"filled_shells": {"Zn 3d": {"electrons_per_atom": 9.9, "centre_eV": -6.22, "lower_mark_eV": -6.8, "upper_mark_eV": -4.2}, "O 2p": {"electrons_per_atom": 5.4, "centre_eV": -3.02, "lower_mark_eV": -6.0, "upper_mark_eV": -1.7}, "Cl 3p": {"electrons_per_atom": 5.7, "centre_eV": -4.53, "lower_mark_eV": -5.6, "upper_mark_eV": -3.5}}, "shares_within_0.3_eV_of_the_valence_band_top_percent": {"O 2p": 77, "Zn 3d": 21, "the rest": 2}, "shares_within_0.3_eV_of_the_conduction_band_bottom_percent": {"Sr 4d": 12, "Cl 3p": 7, "O 2p": 2, "the rest": 79}, "shares_of_the_highest_filled_state_percent": {"O 2p": 78, "Zn 3d": 21, "the rest": 1}, "shares_of_the_lowest_empty_state_percent": {"Cl 3p": 5, "Sr 4d": 1, "the rest": 94}}, "ground_state": {"method": "r²SCAN", "program": "our DFT code", "energy_above_hull_meV_per_atom": 11, "magnetic_order": "none"}, "notes_on_the_results": {"notes": ["The rest of the states lies in shells that aren't named, such as most elements' outer s, or in no orbital, as between the atoms. At the conduction-band bottom it is so large that the named shells are a poor description. Most metals' empty p shells aren't projected on, so their neighbours' counts and shares take in part of that weight."]}, "run_times": {"this_property": ["Our DFT code, r²SCAN single point with density of states, 2 runs (7 atoms, 7×7×7 k-mesh, 14×14×14 k-mesh for the density of states): 9 to 18 s each on 16 vCPUs (Intel Xeon).", "Of these, the runs added for the analysis of the shells (methods run: r²SCAN) used 2.4 vCPU-minutes.", "Of these, the runs added for the analysis of the band edges (methods run: r²SCAN) used 4.8 vCPU-minutes.", "A calculation may also rest on runs that weren't added for it."]}}